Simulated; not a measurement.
{"film": "amorphous In–Ga oxide (In:Ga = 2:1)", "defect": "one added H", "method": "Plane-wave PAW DFT in VASP 6.6.1, with the potentials In_d, Ga_d_GW, Zn, O and H, at 450 eV, in a periodic amorphous cell of about 72 metal atoms, made self-consistent at the one k-point (¼, ¼, ¼). Each run begins with a rough one in PBEsol, which in a charged cell gives a BRMIX warning, as it starts from neutral atoms. Every run is a single point at a structure that r²SCAN relaxed in our DFT code, in a cell that a learned potential had quenched. A defect's structure is a minimum from a search about one site. It needn't be the lowest there, nor its charge the stable one. The cell has one defect for about 100 O, and a uniform background cancels any charge. Its O are matched to the perfect film's by the least movement, which also names any vacant site, and a distance from the defect is from the nearest of that site and its H. r²SCAN and LAK are meta-GGAs, and HSE06 is a screened hybrid. A shift is a core electron's binding energy, as XPS sees it, less its element's mean in the perfect cell. An initial-state shift has no hole, and is that of the depth of r²SCAN's 1s level, for the metals too. A shift with the hole comes from the cost in total energy of taking an electron from one atom's O 1s, In 3d, Ga 2p or Zn 2p shell and out of the cell, while the valence electrons relax, without spin, and the atoms and the other core electrons are held. That cost less the 1s level's depth is set against its mean over eight O, or two atoms of that metal, drawn at random from the perfect cell, and the difference is added to the initial-state shift. A defect's cell is aligned with the perfect one on the levels of the half of the atoms that lie furthest from the defect. The atoms described are any hydroxyl's O, the nearest metal to any H on metal and, where electrons are trapped, the nearby metal or pair of metals whose spheres gain most s electrons in r²SCAN. Beside an H, those must also match the metals that hold the electrons in our DFT code. If that leaves no O or no metal, the most changed one is added, which is that within 4 Å whose 1s level the defect moves most, up or down. In, Ga and Zn count as bonded to O within 2.65, 2.35 and 2.5 Å, and to H within 2.45, 2.2 and 2.25, and H to O within 1.3.", "film's_making": "The film is modelled by 8 cubic, periodic and stoichiometric cells of 180 atoms, with no surface and no hydrogen of their own. A learned potential cooled each from a melt, at 10 K/ps from 1,900 to 700 K, at no pressure. r²SCAN relaxed the cells to zero pressure, though a cube keeps a shear stress of about 1 GPa, and aged them: it put a vacancy (neutral, and +2) or a proton at each O, or a hydride beside each metal atom, relaxed, undid that and relaxed again, and kept any form that was over 0.04 eV lower with no O–O or metal–metal bond. A wider search can still find lower ones. A sputtered or ALD film isn't made so, and its structure may differ.", "known_errors": "An initial-state shift can have the wrong sign beside a defect: in our first 450 or so defects, r²SCAN's hole added 0.4 to 1.0 eV at a hydroxyl, and took 0.3 to 1.0 eV from a metal with trapped electrons, 0.2 ± 0.1 from a hydride's metal and 0.1 ± 0.2 from an O beside a vacancy. Beside a charged defect that was alone, with no free carriers, the shifts would be roughly 0.2 eV higher for each positive charge and lower for each negative one, which can be 100% of them, and that isn't added. The few drawn atoms leave the zero of the shifts with a hole unsure by about 0.04 eV, or 8% of a shift of 0.5 eV. In five defects' cells, a cutoff of 600 eV or four k-points moved r²SCAN's shifts by at most 0.01 eV, or 2% of their mean size. Between gases, such shifts were within about 5% of those of PySCF with all electrons, though each metal had only two or three gases. No larger cell was tried, and no second code has repeated a film.", "lab_check": "Against hydroxyls' measured O 1s shifts in eight crystalline hydroxides and oxyhydroxides, r²SCAN's were 14% (0.16 eV) off on average, mostly too small, which passes our bar of 25%. LAK's and HSE06's were 12% off. In amorphous InGaZnO₄, ZnGa₂O₄ and ZnAl₂O₄, seven separations of O 1s from a metal's line, less the same in that metal's own oxide, were 92% (0.23 eV) off in r²SCAN, which misses that bar, though the sources themselves scatter by 0.1 to 0.3 eV. The shifts of metal–metal bonds in GaSe and InSe had the right sign and were 33% too small, but are too few for a test. No shift at a vacancy or a hydride was checked.", "series": "XPS shifts: added H atoms in amorphous In–Ga oxide (In:Ga = 2:1)", "cell": {"name": "cell 4, site 168", "atoms_with_no_defect": "In48 Ga24 O108", "side_Å": 13.19, "film's_density_g/cm³": 6.44}, "charge": "−1", "hydrogen_is": "a hydroxyl", "atoms_within_4_Å_of_the_defect_or_described_below,_by_their_numbers_in_this_cell,_xyz_in_Å": "H 180: 0.00 0.00 0.00; O 151: 0.23 -0.48 0.82; O 116: 0.01 1.04 -1.43; Ga 69: 1.03 -2.03 0.05; Ga 56: -1.51 1.80 -0.69; O 158: -1.19 1.82 1.16; O 168: -0.05 -2.08 -1.57; In 36: -1.54 -0.46 2.10; O 171: 2.45 -0.92 -0.58; In 20: 2.28 1.09 -1.14; O 87: -2.31 -1.49 0.48; Ga 70: 0.44 2.61 1.47; O 136: 1.72 2.74 0.02; Ga 71: -1.62 -2.76 -0.65; O 97: -3.19 1.08 -0.87; O 169: 1.99 -2.33 1.66; In 42: 0.15 0.76 -3.50; O 145: -0.19 -3.62 0.41; O 153: 1.82 2.20 2.63; O 125: 2.27 0.46 -3.17; In 23: 3.70 -0.92 1.04; Ga 50: -0.47 0.34 4.46", "about_this_form": ["In r²SCAN this form's highest filled level lies over the conduction edge or within 0.3 eV of it, so in a larger cell the band may take its electrons.", "Its H is bonded as at charge +1, and metals nearby trap the two further electrons. Except in Ga-rich films with no In, such forms nearly always lie over their site's form at +1 in HSE06, even with the Fermi level at the conduction edge.", "The film doesn't go back once this defect is undone, so its changes include a lasting rearrangement."], "atoms": [{"line": "O 1s of atom 151", "is": "a hydroxyl's O", "neighbours_(and_how_many_O_each_metal_has)": "Ga at 1.90 Å (5 O), In at 2.19 Å (5 O); H at 0.981 Å", "from_the_defect_Å": 0.98, "in_the_perfect_film": "Ga at 1.85 Å (5 O), In at 2.04 Å (5 O), In at 2.14 Å (5 O)", "moved_from_there_Å": 2.28, "initial-state_shift_in_r²SCAN_eV": -0.4, "of_which_the_change_from_the_perfect_film_eV": -0.15, "shift_with_the_hole_eV": {"r²SCAN": 0.3, "LAK": 0.39, "HSE06": 0.24}}, {"line": "In 3d of atom 36", "is": "a metal with a share of the trapped electrons", "neighbours": "O at 2.07, 2.19, 2.39, 2.43 and 2.49 Å; nearest metal Ga at 2.71 Å", "from_the_defect_Å": 2.65, "in_the_perfect_film": "O at 2.03, 2.04, 2.12, 2.21 and 2.28 Å; nearest metal Ga at 3.09 Å", "moved_from_there_Å": 0.37, "s_electrons_gained_in_r²SCAN": 0.12, "initial-state_shift_in_r²SCAN_eV": 0.06, "of_which_the_change_from_the_perfect_film_eV": 0.3, "shift_with_the_hole_eV": {"r²SCAN": -0.59, "LAK": -0.58, "HSE06": -0.66}}, {"line": "Ga 2p of atom 50", "is": "a metal with a share of the trapped electrons", "neighbours": "O at 1.90, 1.96, 2.02 and 2.07 Å; nearest metal In at 2.71 Å", "from_the_defect_Å": 4.5, "in_the_perfect_film": "O at 1.85, 1.88, 1.92, 1.98 and 2.06 Å; nearest metal In at 2.99 Å", "moved_from_there_Å": 0.24, "s_electrons_gained_in_r²SCAN": 0.07, "initial-state_shift_in_r²SCAN_eV": 0.1, "of_which_the_change_from_the_perfect_film_eV": 0.31, "shift_with_the_hole_eV": {"r²SCAN": -0.4, "LAK": -0.49, "HSE06": -0.45}}], "other_atoms_within_4_Å": {"columns": "the atom (and its neighbours), its distance from the defect in Å, its initial-state shift in r²SCAN, and the change in that from the perfect film, in eV", "rows": ["O 116 (In2Ga) 1.77 -0.30 0.27", "Ga 69 (5 O) 2.27 -0.49 -0.43", "Ga 56 (4 O) 2.45 -0.03 0.14", "O 158 (In2Ga2, was InGa2) 2.46 0.15 0.01", "O 168 (InGa2) 2.61 -0.24 -0.21", "O 171 (In2Ga) 2.68 -0.72 -0.16", "In 20 (6 O) 2.77 -0.01 0.23", "O 87 (In2Ga) 2.79 -0.81 -0.34", "Ga 70 (4 O) 3.03 0.18 0.12", "O 136 (In3Ga) 3.24 0.15 0.08", "Ga 71 (5 O) 3.27 -0.42 -0.24", "O 97 (In2Ga) 3.48 -0.20 -0.05", "O 169 (In3Ga) 3.48 -0.24 0.08", "In 42 (5 O) 3.58 -0.24 0.19", "O 145 (In2Ga2) 3.65 -0.17 -0.11", "O 153 (InGa2) 3.88 0.17 0.05", "O 125 (In2Ga2) 3.93 0.34 0.13", "In 23 (5 O) 3.95 0.03 0.01"]}, "initial-state_shifts_in_r²SCAN_of_the_cell's_107_O_other_than_a_hydroxyl's": {"mean_change_from_the_perfect_film_of_the_11_within_4_Å_eV": -0.02, "greatest_eV": {"here": 0.65, "at_the_same_sites_in_the_perfect_film": 0.6}, "number_over_+0.8_eV": {"here": 0, "at_the_same_sites_in_the_perfect_film": 0}}, "rough_addition_to_the_shifts_beside_the_defect_if_it_were_alone,_with_no_background_or_free_carriers,_as_a_point_charge_in_the_film's_calculated_static_permittivity_eV": -0.17, "mean_seconds_for_one_hole_on_16_vCPUs,_with_the_last_two_starting_from_r²SCAN's_orbitals": {"the start in PBEsol": 320, "r²SCAN": 456, "LAK": 754, "HSE06": 3031}, "run_times": ["r²SCAN ground state, with core levels and field gradients, in VASP, 2 runs (180 to 181 atoms): 862 to 1,107 s each on 16 vCPUs (AMD EPYC).", "single points with a core hole in r²SCAN, then LAK, then HSE06, in VASP, 3 runs (181 atoms): 3,882 to 5,435 s each on 16 vCPUs (AMD EPYC, Intel Xeon).", "LAK ground state, with core levels and field gradients, in VASP (181 atoms): 645 s on 16 vCPUs (AMD EPYC).", "HSE06 ground state, with core levels and field gradients, in VASP (181 atoms): 2,463 s on 16 vCPUs (AMD EPYC)."]}